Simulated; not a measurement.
{"material": "amorphous SiO₂/largely crystalline HfO₂ with an oxide layer of 50% Gd and 50% Tm", "family": "dipole layers between amorphous silica and largely crystalline hafnia", "design": {"dopant": "Tm", "codopant": "Gd", "share": 50}, "added_cations_1e14_per_cm2": {"Gd": 3.63, "Tm": 3.63}, "method": "Learned potentials made this structure. NEP89 quenched the two films, and PET-MAD relaxed them, and then, with every mass set to 25 u, melted the middle of the stack at 5000 K, held it at 3200 K for 4.5 ps, cooled it to 1400 K in 9 ps and then to 100 K, and relaxed it. r²SCAN in VASP at 420 eV (PAW, Γ point, dipole correction) then relaxed it for up to 12 steps, towards 0.12 eV/Å. Atoms tagged 0 stayed where the potentials put them, and those tagged 2 moved as one body. A threshold shift is the vacuum step of a blank, which is the same stack with a layer of HfO₂, less this stack's. The learned potential is poor for open 4f shells, so it melted Y in place of Gd, and only the DFT relaxation tells the two apart. There Gd is trivalent, with its 4f electrons held in the core, so their levels are left out of the gap. The learned potential is poor for open 4f shells, so it melted Lu in place of Tm, and only the DFT relaxation tells the two apart. There Tm is trivalent, with its 4f electrons held in the core, so their levels are left out of the gap. Our DFT code has no PAW file of Eu, Gd or Yb with 4f in the core, so VASP calculated these cells. The undoped ones are our DFT code's.", "check_against_measurements": "This method missed its check: for six elements, differences between mean shifts were 0.32 V off, where 0.25 was allowed and predicting no change gives 0.44. That supports a large change's direction, and not its size. The other quantities are unchecked. Measured with Gd alone, in other stacks: about −0.35 V from a cap of unknown dose, though +0.11 V without the gate's silicon overlayer (Caraveo-Frescas et al., Applied Physics Letters, 2012). No measured shift was compared for Tm.", "limits": "There is no silicon channel, gate metal or fixed charge, and the layer was put at the interface by hand. The potentials have no explicit long-range electrostatics. PET-MAD's energies favour large dipoles more than r²SCAN's do, so it probably exaggerates differences between layers. The slab's free faces can set its gap. The melt's height is fixed by an assumed volume for each oxide, which the added thickness mostly repeats.", "note": "This is one small glass. Its step scatters from glass to glass by 0.6 to 1.2 V, depending on the layer, so only the mean of many is a prediction. A state's shares are of its weight inside VASP's PAW spheres, and another division would give other shares.", "caution": "Some of these results are doubtful; see the notes after them.", "zero_of_the_shifts": "The blank only adds HfO₂ to HfO₂, which should shift nothing, yet its vacuum step lies 0.26 ± 0.05 V from that of the stack with no layer, for an unknown cause. So the zero of these shifts is unsure by about that much, and those from the blank were mostly more negative than the measured ones.", "threshold_shift_of_all_cells_V": {"mean": -0.281, "standard_error": 0.082, "cells": 128, "mean_from_the_stack_with_no_layer": -0.016}, "r2SCAN": {"vacuum_step_hafnia_less_silica_eV": -1.794, "slab_gap_eV": 3.54, "highest_filled_state_shares": {"O": 0.92, "Si": 0.0, "Hf": 0.0, "Tm": 0.0, "Gd": 0.08}, "lowest_empty_state_shares": {"O": 0.14, "Si": 0.0, "Hf": 0.86, "Tm": 0.0, "Gd": 0.0}, "threshold_shift_V": 0.205, "largest_force_left_eV_per_angstrom": 0.294, "dopants": {"Gd": {"effective_coordination_number": 5.5, "oxygen_bond_angstrom": 2.288, "share_of_its_oxygens_on_Si": 0.57, "share_of_its_oxygens_on_Hf": 0.33}, "Tm": {"effective_coordination_number": 5.37, "oxygen_bond_angstrom": 2.224, "share_of_its_oxygens_on_Si": 0.55, "share_of_its_oxygens_on_Hf": 0.45}}, "Si_O_Si_bridges": 39, "oxygens_on_one_Si": 19, "O_O_bonds": 0}, "structure_from_the_learned_potentials": {"cell_angstrom": [10.5, 10.5, 29.0], "elements": "O Si O O Si O O O O O O O Si Si O O Si Si O O Si O O O O O O Si Si O Si Si O Si Si Si O Si O O O Si Si O O O O O Si Si O O Si Si O O O O O O Si O O O O Si O O O O Si O O O O Hf O O Hf O O O O O O O Hf O O O O O O Hf O O O O Hf O O O Hf Hf O O Hf Hf O O O O O O O O Hf O Hf O Hf Hf O Hf O Hf O Hf O Hf Hf O Hf O O Hf O Hf Hf O O Hf O Hf O O O Tm O O Gd O Tm Gd Tm Tm O Gd O O O Gd O O", "tags": "11101010001001110000010010011111101100010101111100010010000101001011001012222211221111222121212211221211112221111112122212222121211121212221121111111111111111111111", "positions_angstrom": [[2.29, 4.226, 10.24], [7.13, 6.721, 18.634], [8.182, 0.81, 11.878], [10.174, 3.996, 5.154], [2.45, 9.464, 14.525], [6.128, 1.006, 5.632], [5.846, 1.342, 10.32], [4.032, 7.667, 8.255], [0.287, 7.834, 7.47], [8.171, 8.088, 7.819], [5.952, 9.539, 18.129], [9.475, 1.37, 5.545], [5.433, 10.312, 6.526], [3.581, 3.737, 9.37], [9.775, 8.884, 9.785], [0.901, 1.923, 10.629], [9.619, 8.668, 8.22], [2.504, 10.096, 6.788], [2.319, 4.42, 5.532], [2.261, 8.677, 5.986], [0.765, 8.012, 5.926], [7.047, 7.045, 9.925], [1.303, 0.606, 6.415], [10.314, 9.224, 5.315], [2.624, 9.006, 12.954], [5.412, 8.695, 6.209], [7.575, 3.194, 5.456], [9.466, 7.434, 13.397], [7.044, 7.121, 11.553], [4.906, 4.33, 10.138], [5.706, 4.377, 11.546], [6.914, 1.76, 11.528], [10.202, 4.135, 9.753], [4.936, 7.294, 6.951], [4.663, 2.343, 13.476], [0.886, 3.569, 10.7], [6.409, 2.52, 7.758], [6.594, 1.3, 8.819], [6.242, 6.45, 7.398], [3.579, 2.155, 9.252], [8.523, 5.543, 8.378], [1.452, 8.648, 11.849], [10.264, 0.127, 6.199], [8.098, 1.326, 9.323], [0.639, 3.798, 12.286], [4.275, 9.433, 10.262], [7.037, 3.381, 11.483], [4.791, 3.786, 12.751], [9.132, 2.937, 5.862], [0.816, 5.0, 5.786], [6.099, 10.469, 8.009], [2.113, 8.075, 10.432], [6.217, 2.586, 6.133], [9.75, 4.507, 8.252], [10.46, 9.416, 17.495], [9.269, 3.171, 7.467], [0.504, 5.069, 7.384], [4.152, 6.164, 6.075], [0.719, 6.55, 5.222], [6.109, 5.854, 11.975], [3.755, 4.588, 6.305], [8.511, 6.822, 12.227], [2.544, 9.824, 8.38], [3.454, 4.271, 7.869], [0.873, 10.168, 11.638], [7.463, 6.754, 8.391], [1.88, 8.185, 15.347], [3.928, 9.915, 14.997], [3.888, 0.28, 6.385], [4.923, 3.544, 5.807], [3.263, 8.634, 9.343], [9.679, 10.195, 7.662], [9.688, 3.749, 20.023], [2.822, 2.414, 21.826], [0.096, 2.405, 22.021], [4.226, 7.655, 22.316], [2.854, 0.657, 23.777], [8.106, 0.657, 23.777], [1.044, 2.461, 19.949], [7.016, 4.771, 16.021], [0.09, 5.902, 22.025], [8.1, 4.156, 23.792], [0.156, 6.384, 17.591], [4.341, 4.008, 20.187], [5.712, 5.992, 18.399], [7.696, 7.464, 17.245], [9.473, 4.152, 22.316], [2.85, 4.154, 23.786], [0.415, 0.65, 23.836], [1.619, 0.423, 19.838], [2.813, 5.9, 21.829], [6.632, 10.274, 15.65], [8.063, 5.9, 21.831], [5.559, 3.574, 16.675], [8.072, 2.416, 21.831], [0.096, 9.4, 22.017], [9.829, 2.081, 14.247], [1.52, 4.621, 19.484], [1.564, 2.405, 23.408], [8.102, 7.653, 23.782], [6.947, 7.612, 19.947], [5.661, 7.66, 23.846], [3.924, 5.812, 19.194], [4.877, 10.413, 16.662], [9.764, 7.623, 20.228], [6.898, 1.172, 19.916], [4.226, 4.156, 22.316], [6.814, 2.408, 23.413], [5.342, 9.404, 22.024], [4.908, 2.506, 15.062], [9.781, 1.05, 20.147], [2.773, 6.474, 17.721], [9.827, 4.095, 16.431], [1.07, 2.424, 18.013], [4.096, 7.712, 20.139], [0.411, 7.653, 23.841], [5.232, 2.291, 19.528], [5.666, 0.656, 23.838], [9.478, 7.651, 22.313], [5.659, 4.156, 23.845], [6.629, 9.552, 19.99], [4.232, 0.658, 22.312], [2.85, 7.653, 23.783], [6.81, 5.905, 23.416], [5.347, 2.409, 22.023], [8.399, 2.232, 19.077], [5.339, 5.908, 22.03], [10.376, 9.559, 19.525], [2.82, 9.403, 21.828], [10.254, 5.8, 19.511], [8.701, 5.694, 16.453], [1.497, 8.299, 19.358], [1.562, 9.4, 23.408], [8.883, 8.747, 14.153], [8.072, 9.403, 21.829], [3.088, 9.476, 19.638], [0.408, 4.152, 23.842], [9.483, 0.652, 22.311], [6.812, 9.405, 23.41], [4.428, 0.491, 20.2], [6.526, 8.486, 12.19], [1.558, 5.9, 23.412], [3.946, 4.252, 17.516], [1.563, 8.011, 17.263], [5.935, 1.411, 12.87], [4.802, 1.683, 17.639], [3.321, 1.657, 12.856], [0.18, 1.635, 16.15], [9.555, 6.22, 14.575], [8.357, 5.592, 18.662], [7.178, 9.954, 13.504], [8.833, 1.337, 17.39], [8.165, 9.602, 17.01], [3.438, 0.767, 10.746], [10.345, 4.116, 14.21], [9.734, 0.43, 10.217], [1.501, 3.334, 15.235], [1.051, 1.518, 13.012], [1.396, 0.211, 14.791], [0.403, 7.661, 12.621], [6.692, 3.23, 18.431], [1.714, 4.418, 17.129], [8.393, 9.666, 19.106], [3.189, 9.453, 17.626]]}, "structure_after_r2SCAN": {"cell_angstrom": [10.5, 10.5, 29.0], "elements": "O Si O O Si O O O O O O O Si Si O O Si Si O O Si O O O O O O Si Si O Si Si O Si Si Si O Si O O O Si Si O O O O O Si Si O O Si Si O O O O O O Si O O O O Si O O O O Si O O O O Hf O O Hf O O O O O O O Hf O O O O O O Hf O O O O Hf O O O Hf Hf O O Hf Hf O O O O O O O O Hf O Hf O Hf Hf O Hf O Hf O Hf O Hf Hf O Hf O O Hf O Hf Hf O O Hf O Hf O O O Tm O O Gd O Tm Gd Tm Tm O Gd O O O Gd O O", "tags": "11101010001001110000010010011111101100010101111100010010000101001011001012222211221111222121212211221211112221111112122212222121211121212221121111111111111111111111", "positions_angstrom": [[2.406, 4.096, 10.309], [7.35, 6.079, 18.317], [8.634, 0.997, 11.735], [10.174, 3.996, 5.154], [2.859, 9.044, 14.223], [6.128, 1.006, 5.632], [5.911, 1.318, 10.326], [4.032, 7.667, 8.255], [0.287, 7.834, 7.47], [8.171, 8.088, 7.819], [6.256, 9.021, 17.755], [9.475, 1.37, 5.545], [5.433, 10.312, 6.526], [3.697, 3.726, 9.352], [9.763, 8.866, 9.782], [1.199, 1.769, 10.463], [9.619, 8.668, 8.22], [2.504, 10.096, 6.788], [2.319, 4.42, 5.532], [2.261, 8.677, 5.986], [0.765, 8.012, 5.926], [7.079, 7.033, 9.922], [1.303, 0.606, 6.415], [10.314, 9.224, 5.315], [2.802, 8.795, 12.614], [5.412, 8.695, 6.209], [7.575, 3.194, 5.456], [9.65, 7.07, 13.348], [7.193, 7.112, 11.548], [4.997, 4.383, 10.103], [5.872, 4.389, 11.474], [7.277, 1.794, 11.235], [10.304, 4.016, 9.704], [4.936, 7.294, 6.951], [5.063, 2.168, 13.301], [0.977, 3.403, 10.655], [6.409, 2.52, 7.758], [6.594, 1.3, 8.819], [6.242, 6.45, 7.398], [3.819, 2.16, 9.103], [8.523, 5.543, 8.378], [1.472, 8.48, 11.701], [10.264, 0.127, 6.199], [8.067, 1.435, 9.465], [0.544, 3.425, 12.23], [4.292, 9.294, 10.233], [7.228, 3.446, 11.264], [5.045, 3.667, 12.675], [9.132, 2.937, 5.862], [0.816, 5.0, 5.786], [6.099, 10.469, 8.009], [2.036, 7.946, 10.245], [6.217, 2.586, 6.133], [9.75, 4.507, 8.252], [10.867, 9.034, 17.08], [9.269, 3.171, 7.467], [0.504, 5.069, 7.384], [4.152, 6.164, 6.075], [0.719, 6.55, 5.222], [6.19, 5.88, 11.98], [3.755, 4.588, 6.305], [8.644, 6.622, 12.162], [2.544, 9.824, 8.38], [3.454, 4.271, 7.869], [0.834, 9.986, 11.6], [7.463, 6.754, 8.391], [2.308, 7.706, 14.954], [4.351, 9.454, 14.661], [3.888, 0.28, 6.385], [4.923, 3.544, 5.807], [3.237, 8.576, 9.309], [9.679, 10.195, 7.662], [10.136, 3.198, 19.648], [3.241, 1.83, 21.388], [0.515, 1.822, 21.583], [4.645, 7.071, 21.878], [3.273, 0.073, 23.339], [8.525, 0.073, 23.339], [1.463, 1.827, 19.551], [7.427, 4.233, 15.592], [0.509, 5.318, 21.587], [8.519, 3.572, 23.354], [0.441, 5.975, 17.204], [4.687, 3.404, 19.779], [5.992, 5.242, 18.005], [7.872, 6.88, 16.937], [9.892, 3.568, 21.878], [3.269, 3.57, 23.349], [0.834, 0.067, 23.398], [2.023, -0.116, 19.462], [3.232, 5.316, 21.391], [7.0, 10.03, 15.409], [8.482, 5.316, 21.393], [5.91, 3.251, 16.494], [8.492, 1.832, 21.393], [0.516, 8.816, 21.579], [9.84, 1.183, 14.188], [1.946, 4.227, 19.006], [1.983, 1.821, 22.97], [8.522, 7.069, 23.344], [7.157, 7.014, 19.591], [6.08, 7.076, 23.408], [4.067, 5.177, 18.779], [5.239, 10.011, 16.319], [10.16, 7.062, 19.823], [7.313, 0.572, 19.544], [4.645, 3.572, 21.878], [7.234, 1.824, 22.975], [5.761, 8.821, 21.586], [5.231, 2.23, 14.904], [10.172, 0.464, 19.746], [3.095, 6.005, 17.263], [10.082, 3.653, 16.258], [1.452, 1.905, 17.639], [4.397, 7.098, 19.708], [0.83, 7.07, 23.403], [5.643, 1.701, 19.207], [6.085, 0.072, 23.401], [9.897, 7.067, 21.875], [6.078, 3.572, 23.407], [7.029, 8.98, 19.563], [4.651, 0.074, 21.874], [3.27, 7.069, 23.346], [7.229, 5.321, 22.978], [5.766, 1.825, 21.585], [8.768, 1.721, 18.765], [5.758, 5.324, 21.592], [10.727, 9.005, 19.105], [3.239, 8.82, 21.39], [10.611, 5.265, 19.095], [8.999, 5.283, 16.177], [1.852, 7.799, 18.926], [1.982, 8.817, 22.97], [9.133, 8.292, 14.333], [8.491, 8.82, 21.391], [3.484, 8.886, 19.219], [0.828, 3.568, 23.404], [9.902, 0.068, 21.873], [7.232, 8.821, 22.972], [4.822, -0.102, 19.806], [6.973, 8.578, 12.161], [1.978, 5.316, 22.974], [4.134, 3.75, 17.137], [1.94, 7.525, 16.843], [6.436, 1.416, 12.732], [5.137, 1.247, 17.346], [3.713, 1.447, 12.731], [0.511, 0.808, 15.994], [9.796, 5.724, 14.332], [8.675, 5.06, 18.357], [7.903, 10.086, 13.375], [9.143, 0.754, 17.149], [8.476, 8.98, 16.555], [3.616, 0.731, 10.586], [9.991, 3.314, 14.085], [9.961, 0.431, 10.085], [1.447, 2.631, 14.796], [1.434, 1.262, 12.973], [1.836, -0.23, 14.624], [0.524, 7.457, 12.539], [7.076, 2.71, 18.162], [1.941, 3.9, 16.594], [8.77, 8.986, 18.68], [3.526, 8.975, 17.231]]}, "notes_on_the_results": {"known_limit": "Where our DFT code holds a lanthanide's 4f shell in the core, it uses pslibrary's PAW files with an added f projector. That projector was set by agreement with VASP, so a repeat in VASP isn't wholly independent. "}, "run_times": ["melt and quench of 2 cells with the learned potential PET-MAD, 64 runs (164 atoms): 3,252 to 5,712 s each on 4 vCPUs (AMD EPYC, Intel Xeon).", "r²SCAN relaxation in VASP, 128 runs (164 atoms): 1,380 to 11,804 s each on 16 vCPUs (AMD EPYC, Intel Xeon).", "HSE06 single point in VASP, 4 runs (164 atoms): 1,364 to 2,276 s each on 16 vCPUs (AMD EPYC)."]}